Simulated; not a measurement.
{"formula": "Mo2Fe3Si", "space_group": "P6_3/mmc", "property": "magnetocrystalline anisotropy and orbital moments", "method": {"name": "r²SCAN with spin–orbit coupling, in the projected form, by second variation, summed by tetrahedra, without the spins' canting", "program": "dft", "known_error": "On 20 ferromagnetic metals in our tests, given their measured structures and orders, it had the measured easy direction for 16 and the anisotropy constant within a factor of two for 10, but another order can reverse its sign. r²SCAN has no unique form for spins that can tilt. On 60 random magnets with small cells, in the DFT code but with smearing, older PAW data and coarser k-meshes, the spin–orbit part in its multicollinear form, which we trust less, differed from the projected form's by a median of 21%, and had the other sign for 6."}, "notes": ["The anisotropy is for 0 K, and includes the dipolar energy. We haven't tested the orbital moments against measurements.", "The remaining notes are on the crystal's structure and ground state.", "r²SCAN puts the magnetic metals Cr, Fe and Co too low in energy beside many of their compounds, so one that has been made can seem unstable, most of all where that element is among its competing phases.", "r²SCAN can give a metal moments that are too large, or that the real one lacks, and can choose the wrong order."], "values": {"anisotropy_constant_MJ_per_m3": -2.73, "anisotropy_energy_meV_per_magnetic_atom": -0.43, "easy_plane_at_right_angles_to": "c", "direction_is_clear_of_the_k_point_error": true, "field_that_turns_it_out_of_the_plane_T": 6.1, "spin_magnetisation_T": 1.13, "orbital_moments_μB": {"spins along c": {"Fe": 0.054, "Si": 0.001}, "spins along a": {"Fe": 0.063, "Si": -0.002}}}, "structure": {"cell": {"a": 4.73, "c": 7.867}, "sites": [["Mo", "4f", "1/3", "2/3", 0.0635], ["Fe", "6h", 0.8302, 0.6604, 0.25], ["Si", "2a", 0, 0, 0]], "relaxed_in": "r²SCAN", "starting_structure": "a calculated one, made by putting other elements into a structure from the Materials Project or the Crystallography Open Database and relaxing it with the learned potential PET-OMat"}, "ground_state": {"method": "r²SCAN", "program": "dft", "energy_above_hull_meV_per_atom": 23, "magnetic_order": "ferromagnetic"}, "notes_on_the_results": {"notes": ["Spin–orbit coupling is added to the collinear state by second variation. In r²SCAN the spin moments within atomic spheres are Mo 0.09, Fe 2.48, Si −0.07 μB.", "The spins lie in the plane at right angles to c. Along c they cost 0.43 meV per magnetic atom more, so K = −2.73 MJ/m³, to within about 0.02 from the k-points and how they are summed.", "In meV per magnetic atom, the energy along a less that along c is made of −0.376 from spin–orbit coupling in second variation with smearing, +0.004 from removing the smearing and −0.061 from the dipolar fields between the atoms (without a sample's shape). Half the change in each element's spin–orbit energy is Mo −0.340, Fe −0.035, Si +0.002. That splits what two elements cause together equally between them, and would add up to the first part if second order were exact.", "Orbital moments are means over a site's atoms, projected on orthogonalised (Löwdin) atomic orbitals, in second variation, and positive where parallel to the atom's spin.", "As a magnet it has no easy axis, and so no magnetic hardness.", "The dipolar part is summed over the spin density of the run without spin–orbit coupling. It leaves out each atom's field on itself, taking an atom to be all the points that lie nearest to it. With touching spheres as the atoms, it would be −0.059 meV per magnetic atom, in place of −0.061.", "In its projected form, r²SCAN sees the spin density only along the direction that is being tested, so a tilt of the spins away from that direction has no exchange field. Symmetry lets the spins cant when they lie along some of these directions. The projected form leaves out the energy of that canting, which can exceed the whole anisotropy, and reverse its sign.", "The finest k-mesh has 2,560 points. The directions' energies are summed on it by tetrahedra, which have no smearing but converge more slowly with the k-mesh. The density, the spin and orbital moments and the elements' shares have a Gaussian smearing of 0.1 eV. The PAW data and the cutoff, of 561 eV, are the defaults of the DFT code."]}, "run_times": {"this_property": ["r²SCAN single point (12 atoms, 320 k-points, spin-polarised): 44 s on 4 vCPUs (Intel Xeon).", "NumPy and SciPy, dipolar sum over the spin density: 14 s on 4 vCPUs (Intel Xeon).", "r²SCAN single point with force-theorem magnetic anisotropy, continued from the converged state (12 atoms, 320 k-points, 2,560-point k-mesh for the non-self-consistent bands, spin-polarised): 8.9 min on 4 vCPUs (Intel Xeon).", "Together these used 40 vCPU-minutes."]}}